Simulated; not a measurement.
{"formula": "Ru2RhGa3", "space_group": "Cmmm", "property": "electric field gradients and quadrupole couplings", "method": {"name": "r²SCAN", "program": "dft", "known_error": "In our tests on 74 crystals, 83 quadrupole couplings of various elements lay typically 10% from the measured ones, and within 25% four times in five, though small ones can be far off."}, "notes": ["The gradients are for atoms at rest. Vzz is the tensor's principal value of largest size. A coupling is the size of eQVzz/h, for the isotope's tabulated quadrupole moment Q (Stone, IAEA, INDC(NDS)-0833, 2021). A site's number counts its element's sites in the structure's order."], "caution": "Some of these results are doubtful; see the notes after them.", "values": {"sites": {"Ru": {"Vzz_1e21_V_per_m2": -2.15, "asymmetry": 0.1, "isotope": "101Ru", "quadrupole_coupling_size_MHz": 23.9, "highest_NQR_line_MHz": 7.15}, "Rh": {"Vzz_1e21_V_per_m2": 4.23, "asymmetry": 0.24}, "Ga1": {"Vzz_1e21_V_per_m2": 2.92, "asymmetry": 0.72, "Vzz_axis": "along a", "isotope": "69Ga", "quadrupole_coupling_size_MHz": 12.1, "highest_NQR_line_MHz": 6.53}, "Ga2": {"Vzz_1e21_V_per_m2": 1.35, "asymmetry": 0.99, "isotope": "69Ga", "quadrupole_coupling_size_MHz": 5.58, "highest_NQR_line_MHz": 3.21}}}, "structure": {"cell": {"a": 4.233, "b": 12.702, "c": 3.006}, "sites": [["Ru", "4i", 0, 0.3358, 0], ["Rh", "2a", 0, 0, 0], ["Ga", "2c", 0.5, 0, 0.5], ["Ga", "4j", 0, 0.1691, 0.5]], "relaxed_in": "r²SCAN", "starting_structure": "a guess, made by putting other elements into another crystal's structure, and relaxing or resizing it with learned potentials"}, "ground_state": {"method": "r²SCAN", "program": "dft", "energy_above_hull_meV_per_atom": 2, "magnetic_order": "none"}, "notes_on_the_results": {"notes": ["By Löwdin's projections, Ga1's p orbital along the axis of Vzz holds 0.70 electrons, and the two across it 0.73 each on average; Ga2's p orbital along the axis of Vzz holds 0.71 electrons, and the two across it 0.72 each on average. These counts move charge from anions to cations, so they compare only between sites with like neighbours, and to about 0.03 electron. In our tests an imbalance of under 0.2 electron followed the gradient poorly.", "At Ru and Rh, a coarser mesh of k-points may change the gradient by up to a quarter, or by 0.04 × 10²¹ V/m² where it is small.", "Where the asymmetry is near 1, Vzz's sign and axis say little."]}, "run_times": {"this_property": ["r²SCAN single point with electric field gradients (6 atoms, 4,800 k-points): 18 s on 16 vCPUs (AMD EPYC).", "r²SCAN single point with electric field gradients (6 atoms, 2,304 k-points): 33 s on 4 vCPUs (AMD EPYC).", "r²SCAN single point (6 atoms, 1,080 k-points): 26 s on 4 vCPUs (AMD EPYC).", "Together these used 8.7 vCPU-minutes."]}}